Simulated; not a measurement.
{"formula": "TiV2O7", "space_group": "Pa-3", "property": "Raman spectrum", "method": {"name": "harmonic modes at Γ, from force constants, Born charges and Raman tensors by perturbation theory in r²SCAN, with Placzek's formula for a powder's areas at 532 nm and 300 K, off resonance", "program": "The DFT code, with our own scripts for the modes, their symmetries and their areas", "known_error": "In our tests on 40 insulators, half of 110 measured Raman lines were met within 1.4%, and nine in ten within 7%; the line of largest area was the one that is measured strongest in 8 of 10 crystals (whose spectra we took from memory), and no efficiency was set against a measured one."}, "notes": ["Strongest means of largest area. Widths aren't calculated, and a narrow line may stand taller.", "Only a few kinds of bond are examined in naming a mode's motion, so it may also stretch others.", "The remaining notes are on the crystal's structure and ground state.", "In our tests on thirteen oxides of pentavalent V, the gap in r²SCAN was from 13% narrower than the measured one to 30% wider, and more often wider."], "caution": "Some of these results are doubtful; see the notes after them.", "values": {"lines_allowed_by_symmetry": 20, "strongest_line_cm-1": 744, "strongest_line_percent_of_area": 55, "strongest_line_efficiency_1e-9_per_cm_per_sr": 2300, "total_efficiency_1e-9_per_cm_per_sr": 4200, "lines": [{"frequency_cm-1": 111, "symmetry": "Tg", "area_percent_of_strongest": 5, "kinetic_energy_and_motion": "O 100%; turns V₂O₇ groups"}, {"frequency_cm-1": 171, "symmetry": "Tg", "area_percent_of_strongest": "<1", "kinetic_energy_and_motion": "O 94%"}, {"frequency_cm-1": 189, "symmetry": "Eg", "area_percent_of_strongest": 10, "kinetic_energy_and_motion": "O 70%, V 30%"}, {"frequency_cm-1": 200, "symmetry": "Ag", "area_percent_of_strongest": 6, "kinetic_energy_and_motion": "O 89%; bends V₂O₇ groups"}, {"frequency_cm-1": 203, "symmetry": "Tg", "area_percent_of_strongest": "<1", "kinetic_energy_and_motion": "O 78%, V 22%; bends V₂O₇ groups"}, {"frequency_cm-1": 256, "symmetry": "Tg", "area_percent_of_strongest": "<1", "kinetic_energy_and_motion": "O 59%, V 41%; turns V₂O₇ groups"}, {"frequency_cm-1": 270, "symmetry": "Ag", "area_percent_of_strongest": "<1", "kinetic_energy_and_motion": "O 98%; turns V₂O₇ groups"}, {"frequency_cm-1": 284, "symmetry": "Eg", "area_percent_of_strongest": 5, "kinetic_energy_and_motion": "O 89%; bends V₂O₇ groups"}, {"frequency_cm-1": 288, "symmetry": "Tg", "area_percent_of_strongest": 2, "kinetic_energy_and_motion": "O 82%, V 18%; bends V₂O₇ groups"}, {"frequency_cm-1": 297, "symmetry": "Tg", "area_percent_of_strongest": "<1", "kinetic_energy_and_motion": "O 79%, V 21%; bends V₂O₇ groups"}, {"frequency_cm-1": 357, "symmetry": "Eg", "area_percent_of_strongest": 10, "kinetic_energy_and_motion": "O 77%, V 23%; bends V₂O₇ groups"}, {"frequency_cm-1": 386, "symmetry": "Tg", "area_percent_of_strongest": 13, "kinetic_energy_and_motion": "O 86%; bends V₂O₇ groups"}, {"frequency_cm-1": 407, "symmetry": "Tg", "area_percent_of_strongest": "<1", "kinetic_energy_and_motion": "O 60%, V 40%; bends V₂O₇ groups"}, {"frequency_cm-1": 498, "symmetry": "Ag", "area_percent_of_strongest": "<1", "kinetic_energy_and_motion": "V 81%, O 19%; stretches V–O symmetrically"}, {"frequency_cm-1": 506, "symmetry": "Tg", "area_percent_of_strongest": 1, "kinetic_energy_and_motion": "V 74%, O 26%; stretches V–O symmetrically"}, {"frequency_cm-1": 744, "symmetry": "Eg", "area_percent_of_strongest": 100, "kinetic_energy_and_motion": "O 64%, V 36%; stretches V–O antisymmetrically"}, {"frequency_cm-1": 764, "symmetry": "Tg", "area_percent_of_strongest": 16, "kinetic_energy_and_motion": "O 65%, V 35%; stretches V–O antisymmetrically"}, {"frequency_cm-1": 972, "symmetry": "Tg", "area_percent_of_strongest": 2, "kinetic_energy_and_motion": "O 91%; stretches V–O symmetrically"}, {"frequency_cm-1": 1023, "symmetry": "Ag", "area_percent_of_strongest": 8, "kinetic_energy_and_motion": "O 94%; stretches V–O symmetrically"}, {"frequency_cm-1": 1049, "symmetry": "Tg", "area_percent_of_strongest": "<1", "kinetic_energy_and_motion": "O 81%, V 19%; stretches V–O antisymmetrically"}], "optical_modes_by_where_symmetry_allows_them": {"Raman": "4Ag + 4Eg + 12Tg", "infrared": "17Tu", "neither Raman nor infrared": "6Au + 6Eu"}, "mean_electronic_permittivity": 4.86}, "structure": {"cell": {"a": 8.566}, "sites": [["Ti", "4a", 0, 0, 0], ["V", "8c", 0.3812, 0.3812, 0.3812], ["O", "4b", 0.5, 0.5, 0.5], ["O", "24d", 0.0643, 0.6933, 0.4013]], "relaxed_in": "r²SCAN", "starting_structure": "a calculated one from the Materials Project"}, "ground_state": {"method": "r²SCAN", "program": "dft", "energy_above_hull_meV_per_atom": 0, "magnetic_order": "none"}, "notes_on_the_results": {"notes": ["For the three strongest lines, the sites with at least 15% of the kinetic energy are: O2 (64%) and V (36%) in the Eg line at 744 cm⁻¹; O2 (65%) and V (35%) in the Tg line at 764 cm⁻¹; O2 (86%) in the Tg line at 386 cm⁻¹. An element's sites are numbered in the structure's order.", "With a least direct gap of only 2.42 eV in r²SCAN, the Raman strengths are rough, and in our test a gap of 1.2 eV gave ZnO the wrong strongest line. They grow fast as a gap narrows, so any error in the gap shows in them, and a laser of 2.33 eV that is near the real gap, or above it, gives other strengths, by resonance.", "In its harmonic spectrum, by frozen waves, a mode at Γ or on the zone's boundary is too soft, beside the calculation's noise, to be sure of its frequency or that it's real."]}, "run_times": {"this_property": ["r²SCAN DFPT Γ-point phonons, permittivity and Born charges with their ground state (40 atoms, 32 k-points, further k-points of its own for the field's response): 5.6 min on 16 vCPUs (Intel Xeon).", "r²SCAN DFPT Raman tensors and χ⁽²⁾ with their ground state (40 atoms, 3×3×3 k-mesh, further k-points of its own for the field's response): 2.4 min on 16 vCPUs (AMD EPYC).", "Together these used 2.1 vCPU-hours."]}}